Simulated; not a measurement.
{"material": "amorphous Al₆₂Si₂₈Zr₁₀ oxide", "family": "amorphous high-κ oxides", "design": {"base": "Al", "second": "Si", "second_percent": 28, "third": "Zr", "third_percent": 10, "fourth": null, "fourth_percent": 0, "nitrogen": 0}, "nominal_atomic_percent": {"Al": 23.05, "O": 62.83, "Si": 10.41, "Zr": 3.72}, "method": "One cell of this glass, which learned potentials quenched from the melt and DFT then relaxed. One cell's values scatter about the glass's. Springs kept the hot anions from pairing. So fast a quench leaves more disorder than a real glass has, and the composition may really crystallise or unmix. VASP then calculated the cells in r²SCAN+rVV10 at one k-point, without spin. A cell counts as relaxed if no force is over 0.15 eV/Å. A learned potential proposes how the ions follow a strain or a field, and directions in which it slides are pinned. That can leave one cell's modulus a fifth too high. The moduli are Voigt's averages, an upper bound. Neighbours are counted within 1.32 times the cation's usual distance to its three nearest anions, and their means are over the cations. The mean bond length averages each kind of bond's median. The formation energy is from the elements' crystals and molecules, whose runs had their own cutoff and k-meshes, with no correction. The electrons' responses are plain r²SCAN's. The spectrum is of independent electrons on a finer mesh, with the empty bands raised by HSE06's shift. Tauc's line is fitted where α is 30,000 to 200,000 per cm, and no gap is given where it ends well below the cells' lowest transitions. The index is at 633 nm, from ε∞ in a finite field, with that spectrum's dispersion.", "check_against_measurements": {"summary": "Against measurements on dense films and bulk glasses of oxides and oxynitrides, this method's mean error, and its root-mean-square error in a change, were: density 1% low and 5% (45 cases); Young's modulus 18% low and 21% (29 cases); index 1% high and 3% (34 cases); dielectric constant κ 3% low and 37% (76 cases); Tauc gap 13% low and 23% (31 cases, and 1 with no value). Over amorphous materials of all sorts, they were 1% high and 2% for 50 bond lengths, and 1% high and 13% for 53 coordination numbers. No formation energy or thermal conductivity was compared.", "properties": {"density": {"bar": "met", "least_change_taken_as_resolved": "12%"}, "Young's modulus": {"bar": "missed, with an error in a change of 21% (23% among films), against a bar of 11% and 64% for predicting no change", "least_change_taken_as_resolved": "26%"}, "refractive index": {"bar": "missed, with an error in a change of 4.1% among films, against a bar of 3.5% and 19% for predicting no change", "least_change_taken_as_resolved": "7%"}, "dielectric constant κ": {"bar": "missed, with an error in a change of 37% (45% among films), against a bar of 15% and 90% for predicting no change", "least_change_taken_as_resolved": "57%"}, "Tauc gap": {"bar": "missed, with an error in a change of 23%, against a bar of 9% and 39% for predicting no change", "least_change_taken_as_resolved": "26%"}, "mean bond length": {"bar": "missed, with an error in a change of 2.7% among films, against a bar of 2% and 22% for predicting no change", "least_change_taken_as_resolved": "4%"}, "mean coordination number": {"bar": "missed, with an error in a change of 13% (15% among films), against a bar of 10% and 69% for predicting no change", "least_change_taken_as_resolved": "17%"}}}, "atoms_in_the_cell": {"Al": 24, "O": 64, "Si": 11, "Zr": 3}, "density_g_per_cm3": 3.125, "youngs_modulus_gpa": 115.164, "mean_coordination": 4.447, "mean_bond_length_angstrom": 1.792, "formation_energy_ev_per_atom": -3.145, "static_dielectric_constant": 8.124, "refractive_index": 1.671, "tauc_gap_ev": 5.813, "bulk_modulus_gpa": 96.664, "shear_modulus_gpa": 44.245, "electronic_dielectric_constant": 2.749, "hse06_gap_between_levels_at_gamma_ev": 5.499, "failures": [], "structure_from_the_learned_potential": {"cubic_cell_side_angstrom": 10.639, "positions_angstrom": {"Al": [[10.582, 1.268, 10.37], [6.273, 4.28, 10.225], [3.099, 4.927, 5.411], [8.498, 2.74, 9.373], [3.319, 3.569, 0.793], [8.9, 5.706, 8.543], [0.59, 4.342, 10.229], [2.003, 8.682, 0.984], [1.152, 10.207, 5.864], [3.721, 2.047, 3.54], [3.547, 7.504, 7.709], [4.079, 6.386, 10.439], [9.729, 1.12, 7.522], [8.118, 9.947, 5.481], [3.674, 5.981, 2.785], [8.443, 3.342, 3.441], [6.068, 9.705, 7.815], [3.496, 4.363, 8.496], [0.735, 9.09, 8.536], [1.025, 0.362, 2.877], [7.952, 2.565, 6.12], [4.736, 9.379, 0.875], [6.425, 7.521, 9.469], [9.612, 5.305, 5.725]], "O": [[8.885, 3.773, 5.145], [8.599, 1.643, 3.203], [0.472, 2.229, 7.286], [1.536, 4.259, 1.032], [6.847, 9.736, 4.341], [0.774, 8.27, 10.333], [1.104, 9.27, 2.374], [9.655, 4.133, 2.515], [3.599, 0.295, 8.902], [3.899, 2.347, 7.466], [8.579, 0.884, 6.025], [9.275, 0.935, 9.283], [6.206, 8.431, 0.309], [3.33, 6.786, 5.916], [8.632, 2.645, 7.673], [0.247, 10.57, 4.392], [9.049, 9.723, 2.793], [7.864, 4.484, 9.329], [5.726, 6.013, 9.929], [10.178, 4.819, 7.453], [6.954, 2.321, 10.203], [3.02, 7.503, 3.259], [7.915, 7.232, 8.655], [0.365, 6.833, 1.743], [10.108, 7.927, 8.009], [5.364, 9.081, 2.529], [5.262, 0.422, 0.553], [2.567, 2.087, 0.115], [1.563, 8.577, 5.139], [2.299, 8.639, 7.934], [2.595, 0.425, 6.257], [10.218, 5.845, 10.003], [7.804, 0.212, 0.997], [2.984, 10.174, 0.771], [5.179, 5.481, 3.425], [6.285, 2.831, 6.292], [3.936, 3.208, 4.937], [6.775, 10.485, 9.159], [6.736, 3.419, 3.628], [9.324, 8.618, 5.56], [8.517, 7.354, 3.197], [4.303, 4.636, 6.888], [2.14, 1.633, 3.052], [4.428, 3.823, 9.906], [8.846, 7.888, 0.549], [2.49, 5.017, 3.719], [8.514, 6.355, 6.588], [4.293, 8.994, 4.953], [0.117, 10.286, 7.298], [10.575, 6.133, 4.484], [4.761, 0.721, 3.838], [10.127, 3.011, 10.21], [4.384, 3.156, 2.251], [6.49, 4.456, 1.286], [3.574, 7.913, 0.51], [10.425, 0.876, 1.486], [3.664, 5.396, 1.151], [7.525, 9.093, 6.981], [1.692, 4.059, 8.79], [5.198, 8.177, 8.25], [5.141, 0.11, 6.834], [1.666, 4.359, 6.186], [1.173, 0.171, 9.738], [3.31, 6.139, 8.85]], "Si": [[5.274, 9.874, 3.977], [0.815, 3.756, 7.377], [3.036, 7.998, 4.795], [2.708, 0.604, 10.2], [6.657, 0.718, 10.488], [8.725, 7.91, 7.151], [3.728, 0.692, 7.327], [8.925, 0.564, 2.128], [4.771, 3.143, 6.333], [5.736, 4.158, 2.65], [10.265, 7.235, 0.302]], "Zr": [[0.63, 5.09, 2.772], [7.534, 8.51, 2.034], [10.318, 8.271, 3.787]]}}, "structure_relaxed_by_dft": {"cubic_cell_side_angstrom": 10.62, "positions_angstrom": {"Al": [[10.562, 1.258, 10.358], [6.266, 4.27, 10.201], [3.092, 4.922, 5.403], [8.486, 2.736, 9.359], [3.312, 3.56, 0.793], [8.89, 5.701, 8.52], [0.589, 4.33, 10.216], [2.0, 8.647, 1.009], [1.14, 10.198, 5.856], [3.717, 2.054, 3.533], [3.543, 7.476, 7.686], [4.068, 6.371, 10.413], [9.717, 1.112, 7.519], [8.121, 9.929, 5.467], [3.658, 5.978, 2.767], [8.421, 3.347, 3.431], [6.052, 9.69, 7.784], [3.498, 4.331, 8.477], [0.743, 9.059, 8.526], [1.013, 0.376, 2.878], [7.954, 2.559, 6.11], [4.719, 9.364, 0.875], [6.414, 7.508, 9.448], [9.608, 5.297, 5.713]], "O": [[8.885, 3.764, 5.132], [8.56, 1.647, 3.194], [0.492, 2.208, 7.296], [1.533, 4.251, 1.037], [6.835, 9.724, 4.347], [0.786, 8.25, 10.316], [1.089, 9.265, 2.379], [9.623, 4.135, 2.49], [3.59, 0.293, 8.891], [3.889, 2.361, 7.463], [8.581, 0.883, 6.016], [9.248, 0.925, 9.276], [6.182, 8.417, 0.302], [3.317, 6.772, 5.897], [8.635, 2.644, 7.66], [0.237, 10.58, 4.394], [9.022, 9.703, 2.804], [7.853, 4.476, 9.308], [5.717, 6.002, 9.915], [10.167, 4.81, 7.44], [6.939, 2.317, 10.18], [2.991, 7.498, 3.237], [7.898, 7.221, 8.634], [0.376, 6.828, 1.743], [10.098, 7.898, 8.002], [5.35, 9.065, 2.526], [5.238, 0.425, 0.553], [2.554, 2.085, 0.112], [1.55, 8.575, 5.128], [2.305, 8.619, 7.908], [2.582, 0.442, 6.242], [10.199, 5.829, 9.993], [7.776, 0.206, 0.993], [2.974, 10.148, 0.784], [5.179, 5.502, 3.389], [6.288, 2.824, 6.304], [3.941, 3.205, 4.924], [6.749, 10.465, 9.134], [6.715, 3.424, 3.643], [9.311, 8.593, 5.551], [8.502, 7.321, 3.177], [4.305, 4.638, 6.872], [2.134, 1.645, 3.04], [4.429, 3.806, 9.893], [8.833, 7.89, 0.539], [2.495, 5.006, 3.712], [8.504, 6.336, 6.576], [4.279, 8.98, 4.944], [0.115, 10.257, 7.293], [10.57, 6.131, 4.478], [4.756, 0.729, 3.827], [10.11, 3.0, 10.197], [4.379, 3.158, 2.247], [6.507, 4.435, 1.281], [3.568, 7.894, 0.511], [10.395, 0.869, 1.492], [3.646, 5.383, 1.139], [7.52, 9.087, 6.967], [1.692, 4.053, 8.782], [5.191, 8.155, 8.217], [5.126, 0.124, 6.814], [1.666, 4.332, 6.168], [1.163, 0.155, 9.725], [3.311, 6.115, 8.825]], "Si": [[5.266, 9.86, 3.973], [0.819, 3.742, 7.37], [3.018, 7.988, 4.778], [2.696, 0.596, 10.193], [6.635, 0.717, 10.466], [8.713, 7.897, 7.137], [3.712, 0.7, 7.319], [8.891, 0.557, 2.129], [4.776, 3.145, 6.32], [5.732, 4.16, 2.64], [10.25, 7.222, 0.299]], "Zr": [[0.628, 5.074, 2.77], [7.511, 8.482, 2.026], [10.306, 8.25, 3.771]]}}, "run_times": ["melt and quench on the learned potential PET-MAD-S 1.6 (with VASP's single points, to correct its pressure), 6 runs (97 to 102 atoms): 6,141 to 10,035 s each on 4 vCPUs (AMD EPYC).", "r²SCAN+rVV10 relaxation in VASP, 6 runs (97 to 102 atoms): 238 to 469 s each on 16 vCPUs (AMD EPYC, Intel Xeon).", "r²SCAN response to a field in VASP, 4 runs (97 to 102 atoms): 707 to 1,367 s each on 16 vCPUs (AMD EPYC, Intel Xeon).", "r²SCAN+rVV10 force constants in VASP, 4 runs (97 to 102 atoms): 519 to 1,084 s each on 16 vCPUs (AMD EPYC).", "r²SCAN+rVV10 elastic constants in VASP, 6 runs (97 to 102 atoms): 589 to 1,252 s each on 16 vCPUs (AMD EPYC, Intel Xeon).", "HSE06 levels in VASP, 4 runs (97 to 102 atoms): 127 to 173 s each on 16 vCPUs (AMD EPYC, Intel Xeon).", "r²SCAN optical spectrum in VASP, 4 runs (97 to 102 atoms): 322 to 684 s each on 16 vCPUs (AMD EPYC, Intel Xeon)."]}